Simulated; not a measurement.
{"formula": "C6H7N3", "space_group": "P2_1/c", "property": "orbital make-up of the electronic states", "method": {"name": "r²SCAN+rVV10, with Löwdin's projections of the states", "program": "our DFT code", "known_error": "In our tests on 61 crystals, our DFT code and VASP agreed within 0.05 eV on a centre and 1 point on a share nine times in ten, but another choice of orbitals often changes a share by 10 to 60% of itself, and typically moves a centre by 0.1 eV, or by 0.3 for an early metal's d and 0.7 for a metal's p."}, "notes": ["Our DFT code projects the states on free atoms' orbitals, made orthogonal by Löwdin's method, and our own script averages over energy, so counts and shares are approximate.", "A shell's centre is the mean energy of the middle 80% of its filled states, over all its element's atoms, and its marks are the means around their 10% and 90% points. Its count includes its share of the bonds, so a formally empty shell has one too.", "What a shell has below the lowest energy that is counted, as in the 2s bands of N, O and F, is left out, so its count can be short.", "Energies are from the valence-band top, and states are counted down to −12 eV. A shell may have gaps between its marks, so its centre is a mean and needn't be a level. Weight in a distant band can pull a mark far out, and the centre too.", "The shares of the highest filled and the lowest empty state are means over any states that are degenerate with them. Those within 0.3 eV can differ, since a flatter band nearby can outweigh that state.", "The rest of the states lies in shells that aren't named, such as most elements' outer s, or in no orbital, as between the atoms.", "The remaining notes are on the crystal's structure and ground state.", "In a crystal of molecules, the gap in r²SCAN+rVV10 was typically 35 to 45% narrower than by G₀W₀ in our tests."], "structure": {"cell": {"a": 3.814, "b": 15.291, "c": 10.613, "beta": 95.24}, "sites": [["C", "4e", 0.048, 0.1999, 0.3662], ["C", "4e", 0.1431, 0.1063, 0.8696], ["C", "4e", 0.1087, 0.5353, 0.829], ["C", "4e", 0.1471, 0.7268, 0.2463], ["C", "4e", 0.1765, 0.6897, 0.7999], ["C", "4e", 0.324, 0.6585, 0.3151], ["H", "4e", 0.0356, 0.6133, 0.5562], ["H", "4e", 0.1424, 0.009, 0.6465], ["H", "4e", 0.263, 0.0418, 0.8778], ["H", "4e", 0.2341, 0.0135, 0.2729], ["H", "4e", 0.3478, 0.1559, 0.8834], ["H", "4e", 0.2735, 0.55, 0.9156], ["H", "4e", 0.3304, 0.6857, 0.8908], ["N", "4e", 0.0485, 0.6151, 0.7551], ["N", "4e", 0.206, 0.1709, 0.4554], ["N", "4e", 0.4715, 0.6017, 0.3698]], "relaxed_in": "r²SCAN+rVV10", "starting_structure": "a measured one from the Crystallography Open Database"}, "values": {"filled_shells": {"C 2p": {"electrons_per_atom": 2.7, "centre_eV": -5.35, "lower_mark_eV": -9.5, "upper_mark_eV": -2.4}, "H 1s": {"electrons_per_atom": 0.6, "centre_eV": -5.55, "lower_mark_eV": -9.2, "upper_mark_eV": -3.3}, "N 2p": {"electrons_per_atom": 3.3, "centre_eV": -3.76, "lower_mark_eV": -6.9, "upper_mark_eV": -1.2}}, "shares_within_0.3_eV_of_the_valence_band_top_percent": {"N 2p": 56, "C 2p": 37, "H 1s": 6, "the rest": 1}, "shares_within_0.3_eV_of_the_conduction_band_bottom_percent": {"C 2p": 58, "N 2p": 32, "H 1s": 5, "the rest": 5}, "shares_of_the_highest_filled_state_percent": {"N 2p": 56, "C 2p": 37, "H 1s": 5, "the rest": 1}, "shares_of_the_lowest_empty_state_percent": {"C 2p": 57, "N 2p": 32, "H 1s": 5, "the rest": 5}}, "ground_state": {"method": "r²SCAN+rVV10", "program": "our DFT code", "energy_above_hull_meV_per_atom": 278, "magnetic_order": "none"}, "notes_on_the_results": {"notes": ["The remaining notes are on the crystal's structure and ground state.", "Its volume ends 9% smaller than in the measured structure from which it began. The calculation leaves out thermal and zero-point expansion."]}, "run_times": {"this_property": ["Our DFT code, r²SCAN+rVV10 single point with density of states (64 atoms, 63 k-points, 360-point k-mesh for the density of states): 2.1 min on 16 vCPUs (AMD EPYC)."]}}